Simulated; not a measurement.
{"formula": "Sc5O", "space_group": "C2/c", "property": "orbital make-up of the electronic states", "method": {"name": "r²SCAN, with Löwdin's projections of the states", "program": "our DFT code", "known_error": "In our tests on 61 crystals, our DFT code and VASP agreed within 0.05 eV on a centre and 1 point on a share nine times in ten, but another choice of orbitals often changes a share by 10 to 60% of itself, and typically moves a centre by 0.1 eV, or by 0.3 for an early metal's d and 0.7 for a metal's p."}, "notes": ["Our DFT code projects the states on free atoms' orbitals, made orthogonal by Löwdin's method, and our own script averages over energy, so counts and shares are approximate.", "A shell's centre is the mean energy of the middle 80% of its filled states, over all its element's atoms, and its marks are the means around their 10% and 90% points. Its count includes its share of the bonds, so a formally empty shell has one too.", "What a shell has below the lowest energy that is counted, as in the 2s bands of N, O and F, is left out, so its count can be short.", "Energies are from the Fermi level, and states are counted down to −12 eV. A shell may have gaps between its marks, so its centre is a mean and needn't be a level. Weight in a distant band can pull a mark far out, and the centre too.", "Densities of states are of both spins, and are converged to about 5%, except beside narrow peaks and in dips. Those at the Fermi level are averaged over about 0.1 eV, so beside a steep edge they take in its tail.", "The rest of the states lies in shells that aren't named, such as most elements' outer s, or in no orbital, as between the atoms. Most metals' empty p shells aren't projected on, so their neighbours' counts and shares take in part of that weight.", "The d shell of Sc is wide enough to take in part of the neighbours' states, so its weight in the filled states and at the Fermi level can be too high."], "caution": "The crystal's structure or ground state is in some doubt; see the notes after the results.", "structure": {"cell": {"a": 8.593, "b": 7.701, "c": 8.46, "beta": 119.12}, "sites": [["Sc", "4e", 0, 0.0614, 0.25], ["Sc", "8f", 0.0366, 0.2875, 0.9598], ["Sc", "8f", 0.2098, 0.4331, 0.3473], ["O", "4a", 0, 0, 0]], "relaxed_in": "r²SCAN", "starting_structure": "a calculated one from the Alexandria database"}, "values": {"filled_shells": {"Sc 3d": {"electrons_per_atom": 1.8, "centre_eV": -0.87, "lower_mark_eV": -3.9, "upper_mark_eV": -0.2}, "O 2p": {"electrons_per_atom": 5.0, "centre_eV": -6.56, "lower_mark_eV": -6.9, "upper_mark_eV": -5.6}}, "states_at_the_fermi_level_per_eV_per_atom": 0.85, "mean_states_per_eV_per_atom_in_ranges_from_the_fermi_level": {"−1.5 to 0 eV": 1.01, "−0.3 to 0 eV": 1.08, "0 to 0.3 eV": 1.0, "0 to 1.5 eV": 0.95}, "shares_at_the_fermi_level_percent": {"Sc 3d": 89, "O 2p": 1, "the rest": 10}, "states_at_the_fermi_level_per_eV_per_atom_of_its_element": {"Sc 3d": 0.91, "O 2p": 0.034}}, "ground_state": {"method": "r²SCAN", "program": "our DFT code", "energy_above_hull_meV_per_atom": 92, "magnetic_order": "ferromagnetic", "kind_of_order_is_decided_in_this_method": false}, "notes_on_the_results": {"notes": ["Within 1.5 eV of the Fermi level the density of states, per eV and atom and averaged over about 0.1 eV, is highest (1.35) at −0.40 eV. Within 1.5 eV of the Fermi level it is lowest (0.56) at the lower end of that range.", "The remaining notes are on the crystal's structure and ground state.", "The magnetic order is undecided, since a rougher run with opposed spins, which are slight within the atomic spheres, ended near or below parallel spins and wasn't followed up. DFT often gives a metal weak moments that the real one lacks, so this one's may not be real."]}, "run_times": {"this_property": ["Our DFT code, r²SCAN single point with density of states (12 atoms, 7×7×7 k-mesh, 13×13×13 k-mesh for the density of states, spin-polarised): 2.4 min on 16 vCPUs (AMD EPYC)."]}}